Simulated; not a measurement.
{"formula": "Na2Lu3(TeO3)4I3", "space_group": "P2/c", "property": "effective masses", "method": {"name": "r²SCAN without spin–orbit coupling or phonons, as the bare bands' conductivity masses, averaged over each edge's carriers at 300 K", "program": "The DFT code and BoltzTraP2 26.3.1", "known_error": "In our tests against HSE06 with spin–orbit coupling, r²SCAN's mean masses were 8% off for the electrons of 12 semiconductors and 13% off for the holes of nine, which were mostly too light."}, "notes": ["A carrier's mass is the harmonic mean over directions.", "The distance to the next band is the least at one k-point, among the states within 0.1 eV of the edge.", "Spin–orbit coupling on its heavy atoms can change the masses markedly.", "r²SCAN puts lutetium's filled 4f level too high, so it may form the valence top here or mix into it, where a real crystal's doesn't.", "Values are capped at 50 mₑ. A heavier mass is only rough, and the interpolation's noise can make it far too light.", "Coordinates of k are in the reciprocal axes of the conventional cell.", "The remaining notes are on the crystal's structure and ground state.", "The gap in r²SCAN is typically 20 to 30% too narrow, by our tests.", "With spin–orbit coupling a gap in r²SCAN is usually too narrow, so it needn't be nearer the real one than the gap without."], "caution": "The crystal's structure or ground state is in some doubt; see the notes after the results.", "values": {"electron_mass_mₑ": 1.5, "electron_masses_by_direction_mₑ": {"at 7° from the normal to the ab plane": 0.89, "at 7° from a": 1.4, "along b": 6.3}, "electron_density_of_states_mass_mₑ": 2.2, "effective_density_of_conduction_states_at_300_K_per_cm3": 8e+19, "conduction_bottom_at": "zone-boundary point k = (0.5, 0, 0)", "distance_to_the_next_conduction_band_eV": 0.11, "hole_mass_mₑ": 0.8, "hole_masses_by_direction_mₑ": {"along b": 0.51, "along c": 0.56, "along a": "over 50"}, "hole_density_of_states_mass_mₑ": 3.4, "effective_density_of_valence_states_at_300_K_per_cm3": 1.6e+20, "valence_top_at": "zone-boundary point k = (0, 0.5, 0.5)", "distance_to_the_next_valence_band_eV": 0.0}, "structure": {"cell": {"a": 9.256, "b": 5.529, "c": 16.646, "beta": 89.95}, "sites": [["Na", "4g", 0.2965, 0.2349, 0.0877], ["Lu", "2e", 0, 0.2531, 0.25], ["Lu", "4g", 0.0009, 0.2471, 0.9154], ["Te", "4g", 0.2443, 0.2107, 0.434], ["Te", "4g", 0.2479, 0.2936, 0.7324], ["I", "2f", 0.5, 0.2422, 0.25], ["I", "4g", 0.4963, 0.2555, 0.9173], ["O", "4g", 0.1195, 0.0819, 0.3549], ["O", "4g", 0.1266, 0.4239, 0.8137], ["O", "4g", 0.1266, 0.4551, 0.4785], ["O", "4g", 0.1334, 0.043, 0.6877], ["O", "4g", 0.1526, 0.0083, 0.0068], ["O", "4g", 0.157, 0.4916, 0.1587]], "relaxed_in": "r²SCAN", "starting_structure": "a calculated one from the Materials Project"}, "ground_state": {"method": "r²SCAN", "program": "dft", "energy_above_hull_meV_per_atom": 0, "magnetic_order": "none"}, "notes_on_the_results": {"notes": ["Holes, whose edge lies at the zone-boundary point k = (0, 0.5, 0.5): 0.51 mₑ along b, 0.56 along c and over 62 along a, with a harmonic mean of 0.80. Their density-of-states mass, with all bands and valleys, is 3.37 mₑ. Two bands meet at the edge, to within 5 meV.", "The remaining notes are on the crystal's structure and ground state.", "The ground state's band edges weren't searched for again with spin–orbit coupling, so its gap with that may be too wide."]}, "run_times": {"this_property": ["r²SCAN single point with band energies, 7 runs (48 atoms, 12 k-points): from 9 s (bands at 1 k-point) to 4.0 min (bands at 320 k-points) on 16 vCPUs (AMD EPYC), summing to 17 min.", "BoltzTraP2, band interpolation and Boltzmann transport (48 atoms, 9 bands, 680 irreducible k-points): 14 s on 4 vCPUs (Intel Xeon).", "Together these used 4.5 vCPU-hours."]}}